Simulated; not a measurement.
{"step": "H2O* → OH* + H*", "covered_by": "PF3*, 3 in the cell, or 2.9 a nm²", "face": "Ir(111)", "about": "Part of a network of reactions for the thermal atomic layer deposition of Ir on itself. The slab was cut from the crystal at rev-vdW-DF2's lattice (a = 3.859 Å), and is 11.1 Å thick, with its lowest 67% of atoms held. In rev-vdW-DF2's tests of this slab with Cl, CO and an adatom, a finer k-mesh than the energies' moved an energy of adsorption by up to 0.02 eV (1.0%), a wider cell (where the site was the same) by 0.05 eV (2.3%), and more held layers by 0.06 eV (2.9%), where the percentages are of those energies' mean size.", "method": "Plane-wave PAW DFT in our DFT code. rev-vdW-DF2 made the structures and vibrations, from starts that learned potentials proposed, and r²SCAN+rVV10, optB88-vdW and RPBE are single points on those structures. optB88-vdW is close kin to rev-vdW-DF2, so their agreement shows little. RPBE has no dispersion, so it binds large fragments too weakly, to the slab and to each other. A star marks what is adsorbed. Energies are electronic, with no zero-point energy unless they say so. PET-MAD ran with D3 dispersion. The slab is Ir96, with its lowest 64 atoms held, in a cell of 1.03 nm² by 27.5 Å, with a dipole correction. Its k-mesh is 2×2 shifted for structures and 3×3 shifted for energies, which are extrapolated from a Gaussian smearing of 0.2 eV. Each energy had a search for lower electronic states. rev-vdW-DF2's also tested for a magnet, and the other methods have spin only where it found one. In a bond or a structure the slab's atoms are marked (s) and the layer's (l), and z is from the slab's highest atom under the layer alone. Atoms count as bonded within 1.22 times the sum of their covalent radii plus 0.1 Å, and hollows of different stacking aren't told apart. Wavenumbers are with the slab held still, so by the reduced mass the stretch of a bond to one of its atoms is too low, by up to about half where that atom is much the lighter. The layer is held still too, so the stretch of a heavy atom's bond to one of its light atoms can be several times too low. The layer's copies are spectators, and whatever the equation names is added to them. Every structure has that same count, which stay whole on the slab but are arranged anew, and its energy is taken against the layer alone, as its own search arranged it, which needn't be the lowest way. What is added can squeeze the spectators into the rest of a small cell, which can cost more than on a wide face at this coverage. Only a metal atom that is added, bare or in a complex, may bond to spectators, and not if one of its ligands is their like. Any other bond to one counts as another species, and so as another step. Whether such a layer would form, or last at a process's temperature, isn't tested here. Each reactant and product is at its lowest found, in a cell of its own with the whole layer.", "the_layer_alone_in_rev-vdW-DF2": {"copies_by_their_bonds": {"P to 1 Ir": 3}}, "search": "The learned potential PET-MAD began 18 scans and 40 guesses with the bonds half made, tried tops in 64 further arrangements of the spectators, and refined the lowest. DFT tried 3 of its lowest paths, and a lower one may exist. Moves between sites, of the spectators too, are taken to be faster than the step.", "known_errors": ["Against 15 barriers of small molecules on Ru, Rh, Ir and NiAl, derived from measurements (three are those of functionals that match molecular beams, one of them RPBE), the mean absolute error was 0.41 eV (46% of the mean size) in rev-vdW-DF2, 0.50 (55%) in r²SCAN+rVV10, 0.35 (39%) in optB88-vdW and 0.16 (18%) in RPBE. On average rev-vdW-DF2 put the 7 from the gas 0.56 eV (77%) too low, the 5 splittings on the surface 0.29 eV (31%) too low and the 3 recombinations 0.28 eV (22%) too high. In rev-vdW-DF2, 29 differences between them of over 0.2 eV (0.87 on average) were 58% off, and 86% had the right sign. So rev-vdW-DF2 missed our pass mark (0.2 eV and 25%, with differences under 50% off and 85% right in sign). RPBE met it. Trends between faces are barely tested. No measured case had a halogen, a precursor or a large ligand, or was on Mo or a silicide.", "That check is of clean faces. Among spectators only two values were checked, water's binding among O on Ru and CO's barrier to burning among O on Rh (with 0.44 of a layer, against the measured 0.5), and the mean absolute error was 0.18 eV (20% of the mean size) in rev-vdW-DF2, 0.33 (37%) in r²SCAN+rVV10, 0.18 (21%) in optB88-vdW and 0.27 (30%) in RPBE. These are too few for a pass.", "A lower arrangement may exist. A fragment that is no step's reactant has seldom had such a start.", "Of 161 random states and tops on covered faces, a search twice as long from another seed found one lower by over 0.1 eV for 29 (18%), by 1.12 eV at most, and only a higher one for 25. It found one for 1 of the 2 that had none.", "In 14 random cases with no spin in the narrower cells, VASP's r²SCAN+rVV10 gave the saddles' heights over their two ends within 0.008 eV of this program's on average (1.0% of their mean size), and 0.04 eV at worst."], "outcome": "The top is a saddle that was converged on DFT's forces, with a negative curvature along its mode. DFT relaxations from its two sides gave the structures before and after it. Those could stop at 0.05 eV/Å, so either may be a shelf and no true minimum.", "top_above_the_reactants_eV": {"covered": {"rev-vdW-DF2": 0.83, "r²SCAN+rVV10": 0.85, "optB88-vdW": 0.84, "RPBE": 1.0, "range": "0.17 eV, 19% of their mean size (0.02 eV without RPBE)"}, "clean": {"rev-vdW-DF2": 0.79, "r²SCAN+rVV10": 0.86, "optB88-vdW": 0.81, "RPBE": 0.87}}, "top_above_the_free_molecule_eV": {"covered": {"rev-vdW-DF2": 0.28, "r²SCAN+rVV10": 0.16, "optB88-vdW": 0.27, "RPBE": 0.91, "range": "0.75 eV, 185% of their mean size (0.12 eV without RPBE)", "signs": "agree"}, "clean": {"rev-vdW-DF2": 0.26, "r²SCAN+rVV10": 0.16, "optB88-vdW": 0.28, "RPBE": 0.79}}, "top_above_the_products_eV": {"covered": {"rev-vdW-DF2": 0.54, "r²SCAN+rVV10": 0.67, "optB88-vdW": 0.56, "RPBE": 0.47, "range": "0.20 eV, 36% of their mean size (0.13 eV without RPBE)"}, "clean": {"rev-vdW-DF2": 0.56, "r²SCAN+rVV10": 0.68, "optB88-vdW": 0.57, "RPBE": 0.49}}, "reaction_energy_eV": {"covered": {"rev-vdW-DF2": 0.28, "r²SCAN+rVV10": 0.18, "optB88-vdW": 0.28, "RPBE": 0.53, "range": "0.35 eV, 110% of their mean size (0.10 eV without RPBE)", "signs": "agree"}, "clean": {"rev-vdW-DF2": 0.23, "r²SCAN+rVV10": 0.18, "optB88-vdW": 0.23, "RPBE": 0.38}}, "rise_of_the_top_from_the_clean_face_eV": {"rev-vdW-DF2": 0.02, "r²SCAN+rVV10": 0.0, "optB88-vdW": -0.01, "RPBE": 0.12, "range": "0.13 eV, of values near zero (0.03 eV without RPBE)", "signs": "too near zero to tell"}, "rates": {"about": "By transition-state theory, at kT/h over the highest in free energy of the top and the two sides, with no tunnelling, diffusion or count of equivalent paths. Where two fragments meet, a constant is per site, and is to be multiplied by both coverages. The adsorbate's atoms vibrate harmonically on a rigid slab, with imaginary modes and those under 50 cm⁻¹ raised to that, which understates the entropy of what is loosely bound. They leave out the layer's own vibrations and the entropy of its arrangements.", "°C": [200, 300, 400], "forward": {"rev-vdW-DF2_zero_point_change_to_the_top_eV": -0.18, "rev-vdW-DF2_prefactor_over_the_top_at_300_°C_per_s": "9.4e+11", "log10_rate_constant_per_s": {"rev-vdW-DF2": [5.1, 6.3, 7.1], "r²SCAN+rVV10": [4.8, 6.0, 6.9], "optB88-vdW": [4.9, 6.2, 7.0], "RPBE": [3.2, 4.8, 5.9], "range": [1.9, 1.5, 1.2], "range_without_RPBE": [0.3, 0.3, 0.2]}}, "backward": {"rev-vdW-DF2_zero_point_change_to_the_top_eV": -0.07, "rev-vdW-DF2_prefactor_over_the_top_at_300_°C_per_s": "7.6e+12", "log10_rate_constant_per_s": {"rev-vdW-DF2": [7.9, 8.8, 9.4], "r²SCAN+rVV10": [6.5, 7.6, 8.5], "optB88-vdW": [7.7, 8.6, 9.3], "RPBE": [8.6, 9.4, 9.9], "range": [2.1, 1.8, 1.4], "range_without_RPBE": [1.4, 1.2, 0.9]}}, "from_the_gas": {"about": "Of an ideal gas that is trapped at every collision, and then either leaves or takes this step, on 15 sites a nm². It assumes a free way to where the path begins, which may be a ready hole in the layer, so the real chance may be orders of magnitude lower.", "collisions_per_site_and_s_at_10_Pa": [19000.0, 17000.0, 16000.0], "log10_chance_per_collision_if_the_way_in_is_free": {"rev-vdW-DF2": [-5.1, -4.7, -4.4], "r²SCAN+rVV10": [-3.9, -3.7, -3.6], "optB88-vdW": [-5.1, -4.7, -4.4], "RPBE": [-11.9, -10.3, -9.2], "range": [8.0, 6.6, 5.6], "range_without_RPBE": [1.2, 1.0, 0.8]}}}, "in_rev-vdW-DF2": {"apart": {"H2O*": "O to 1 Ir", "H*": "H to 1 Ir", "OH*": "O to 2 Ir"}, "along_the_path": {"before": {"eV_against_the_top_on_the_structures_mesh": -0.78, "parting_O1–H2_Å": 0.98, "bonded": "O to 1 Ir"}, "top": {"eV_against_the_top_on_the_structures_mesh": 0.0, "parting_O1–H2_Å": 1.46, "bonded": "O to 1 Ir; H to 1 Ir"}, "after": {"eV_against_the_top_on_the_structures_mesh": -0.43, "parting_O1–H2_Å": 2.83, "bonded": "O to 1 Ir; H to 1 Ir"}}, "at_the_top": {"bonds_to_the_slab_Å": {"O1–Ir(s)": [2.1], "H2–Ir(s)": [1.75]}, "own_bonds_Å": {"O1–H3": 0.98}, "bader_charge_e": -0.19, "bader_charges_e": {"O1": -0.96, "H2": 0.22, "H3": 0.55}, "work_function_eV": {"the_layer_alone": 5.55, "with_it": 5.51}, "wavenumbers_cm-1": "944i 163 266 396 429 792 831 1117 3584", "to_the_nearest_spectators_Å": ["H3–F(l) 2.84", "O1–P(l) 3.10", "H3–F(l) 3.28"], "structure_Å": "O1 0.00 0.00 1.87; H2 0.67 -1.18 1.32; H3 0.71 0.58 2.22; Ir(s) -0.22 0.39 -0.18; Ir(s) 1.14 -1.98 -0.16; F(l) 3.26 1.59 2.94; P(l) -3.07 0.30 2.16; F(l) 0.05 3.73 2.90"}}, "doubts": ["The barrier to getting through the layer from the gas has no estimate here, and may be what limits this step."], "run_times": ["a search for a fragment's layers with the learned potential PET-MAD (128 atoms): 2,328 s on 16 vCPUs (AMD EPYC).", "anneals by molecular dynamics, and relaxations with a learned potential, and not DFT (108 atoms): 124 s on one shared H100.", "relaxations with a learned potential, and not DFT (108 atoms): 2 s on one shared H100.", "rev-vdW-DF2 relaxation of a slab in our DFT code, 5 runs (108 atoms): 72 to 129 s each on 16 vCPUs (AMD EPYC).", "rev-vdW-DF2 single point on a slab in our DFT code, with a search for lower electronic states, 3 runs (108 to 111 atoms): 36 to 546 s each on 16 vCPUs (AMD EPYC).", "a search for a fragment's poses with the learned potential PET-MAD (99 atoms): 118 s on 16 vCPUs (AMD EPYC).", "a search for a step's saddles with the learned potential PET-MAD, 2 runs (99 to 111 atoms): 721 to 1,565 s each on 16 vCPUs (AMD EPYC).", "a search for a fragment's poses among spectators with the learned potential PET-MAD (111 atoms): 403 s on 16 vCPUs (Intel Xeon).", "rev-vdW-DF2 search for a saddle and its ends in our DFT code, with the learned potential PET-MAD choosing the steps (111 atoms): 1,584 s on 16 vCPUs (Intel Xeon).", "r²SCAN+rVV10 single point on a slab in our DFT code, with a search for lower electronic states, 2 runs (108 to 111 atoms): 253 to 303 s each on 16 vCPUs (AMD EPYC).", "optB88-vdW single point on a slab in our DFT code, with a search for lower electronic states, 2 runs (108 to 111 atoms): 64 to 97 s each on 16 vCPUs (AMD EPYC).", "RPBE single point on a slab in our DFT code, with a search for lower electronic states, 2 runs (108 to 111 atoms): 58 to 71 s each on 16 vCPUs (AMD EPYC).", "rev-vdW-DF2 force constants of an adsorbate by finite differences in our DFT code (111 atoms): 1,058 s on 16 vCPUs (Intel Xeon)."]}